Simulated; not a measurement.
{"formula": "K2AgIn3Se6", "space_group": "C2/c", "property": "the gap in a hybrid whose exact exchange follows the crystal's screening at every distance", "method": {"name": "a range-separated dielectric-dependent hybrid, starting from the crystal as relaxed in r²SCAN+rVV10", "program": "dft", "run_in": "DD-RSH-CAM with spin–orbit coupling", "in_general": "DD-RSH-CAM (Chen et al., 2018, Phys. Rev. Materials 2, 073803) has full exact exchange at short range, and at long range a share 1/ε∞, by r²SCAN. Elements beyond Ni bring spin–orbit coupling, except beside some lanthanides. Zero-point motion is omitted. On 37 semiconductors without O or Cu, at measured cells, its mean error was 0.16 eV, and plain HSE06's 0.22. Many oxides' gaps are 0.5 to 1 eV too wide. The DFT code gives the permittivity, the screening and the levels. Our own scripts fit the range, and find the band edges, taking levels between the k-mesh's points from a like hybrid of shorter range."}, "structure": {"cell": {"a": 11.674, "b": 11.668, "c": 21.268, "beta": 98.1}, "sites": [["K", "8f", 0.07, 0.1775, 0.0837], ["K", "8f", 0.1545, 0.4504, 0.4163], ["Ag", "4e", 0, 0.0628, 0.25], ["Ag", "4e", 0, 0.5667, 0.25], ["In", "8f", 0.0355, 0.1845, 0.8901], ["In", "8f", 0.2132, 0.4364, 0.6107], ["In", "8f", 0.247, 0.186, 0.75], ["Se", "8f", 0.046, 0.3345, 0.5375], ["Se", "8f", 0.0995, 0.4258, 0.1743], ["Se", "8f", 0.118, 0.0531, 0.6736], ["Se", "8f", 0.1396, 0.2018, 0.3262], ["Se", "8f", 0.1565, 0.0363, 0.9628], ["Se", "8f", 0.1563, 0.317, 0.8267]], "relaxed_in": "r²SCAN+rVV10", "starting_structure": "a calculated one from the Materials Project"}, "values": {"band_gap_by_DD-RSH-CAM_in_eV": 2.69, "excess_of_the_least_direct_gap_over_the_band_gap_by_DD-RSH-CAM_in_eV": 0, "electronic_permittivity_by_r²SCAN": 5.32, "inverse_range_of_the_screening_in_Å⁻¹": 1.16}, "notes_on_the_results": {"notes": ["The DFT code calculated the crystal as relaxed in r²SCAN+rVV10, with no atom moved, and made its orbitals self-consistent in the dielectric-dependent hybrid DD-RSH-CAM. Here its share of exact exchange falls from 100% at short range to 18.8% at long range, and the rest is PBE's. The share is half way down when two electrons are 0.41 Å apart.", "The share at long range is the inverse of the electronic permittivity, which by perturbation theory in r²SCAN is 5.32, the mean of the principal values 4.90, 5.52 and 5.55.", "The inverse range, μ = 1.16 Å⁻¹, is fitted to the screening, as calculated at 3270 wavevectors in the random-phase approximation on r²SCAN's bands.", "Band gap in DD-RSH-CAM, with spin–orbit coupling: 2.69 eV, direct, at Γ. Without the coupling the band gap is 2.80 eV."]}, "run_times": {"this_calculation": ["r²SCAN DFPT permittivity and Born charges with their ground state (48 atoms, 16 k-points, further k-points of its own for the field's response): 4.8 min on 16 vCPUs (AMD EPYC).", "RPA@r²SCAN dielectric matrix at one q-point with its ground state (48 atoms, 1 k-point, 5,982 empty bands, 100 eV screening cutoff): 9.3 min on 16 vCPUs (AMD EPYC).", "DD-RSH-CAM single point (48 atoms, 4 k-points): 9.3 min on 32 vCPUs (Intel Xeon).", "r²SCAN+SOC single point with band energies (48 atoms, 9 k-points, with a search for the band edges over many further k-points): 2.0 min on 16 vCPUs (AMD EPYC).", "DD-RSH-CAM+SOC single point (48 atoms, 4 k-points): 49 min on 32 vCPUs (AMD EPYC).", "Together these used 35 vCPU-hours."]}}